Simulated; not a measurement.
{"formula": "Rb2NaTl3Br6", "space_group": "C2/m", "property": "spin–orbit splittings at the band edges", "method": {"name": "r²SCAN with spin–orbit coupling", "program": "dft", "known_error": "In our tests on 11 semiconductors with no atom heavier than tellurium, r²SCAN's split-off energies were typically 5% under the measured ones (in Carrier and Wei, arXiv:cond-mat/0403409), while its gaps are usually too narrow, and its spin splittings have had only one test against measurement (Sakano et al., arXiv:1205.3005)."}, "notes": ["The bands, and so the gap, were made self-consistent with spin–orbit coupling, with no atom moved.", "The crystal has an inversion, which with time reversal keeps every level twofold, so no band's spins are split.", "Coordinates of k are in the reciprocal axes of the conventional cell.", "The remaining notes are on the crystal's structure and ground state.", "Without spin–orbit coupling, the gap in r²SCAN+rVV10 of a halide of Tl or Pb is typically about 10% too narrow.", "With spin–orbit coupling a gap in r²SCAN+rVV10 is usually too narrow, so it needn't be nearer the real one than the gap without."], "values": {"r²SCAN_gap_without_the_coupling_eV": 3.56, "r²SCAN_gap_with_the_coupling_eV": 3.34, "valence_top_at": "zone-boundary point k = (0, 0, 0.5)", "conduction_bottom_at": "zone-boundary point k = (0, 0, 0.5)", "valence_spin_splitting_meV": 0, "valence_spin_splitting_coefficient_α_eV_Å": 0, "conduction_spin_splitting_meV": 0, "conduction_spin_splitting_coefficient_α_eV_Å": 0}, "structure": {"cell": {"a": 8.097, "b": 13.85, "c": 8.042, "beta": 109.27}, "sites": [["Rb", "4g", 0, 0.3364, 0], ["Na", "2a", 0, 0, 0], ["Tl", "2d", 0, 0.5, 0.5], ["Tl", "4h", 0, 0.1738, 0.5], ["Br", "4i", 0.2215, 0, 0.744], ["Br", "8j", 0.2282, 0.1515, 0.2348]], "relaxed_in": "r²SCAN+rVV10", "starting_structure": "a calculated one from the Alexandria database"}, "ground_state": {"method": "r²SCAN+rVV10", "program": "dft", "energy_above_hull_meV_per_atom": 34, "magnetic_order": "none"}, "notes_on_the_results": {"notes": ["Without the coupling, the valence edge at the zone-boundary point k = (0, 0, 0.5) has three levels within 287 meV. With it, the second pair of levels there lies 220 meV lower than the first, and the third 304 meV lower. The closest fit to one threefold level has a split-off energy of 54 meV. That doesn't count as a value, since the fit misses one of the levels by 8.3 meV.", "Without the coupling, the conduction edge isn't a threefold level that lies clear of the other bands, so it gets no split-off energy."]}, "run_times": {"this_property": ["r²SCAN single point, 2 runs (12 atoms): 8 s (3×3×3 k-mesh) and 19 s (96 k-points) on 4 vCPUs (Intel Xeon).", "r²SCAN single point with band energies, 2 runs (12 atoms, 3×3×3 k-mesh): 7 s (bands at 39 k-points) and 16 s (bands at 77 k-points) on 16 vCPUs (Intel Xeon).", "r²SCAN+SOC single point with band energies (12 atoms, 3×3×3 k-mesh, with a search for the band edges over many further k-points): 18 s on 16 vCPUs (Intel Xeon).", "Together these used 13 vCPU-minutes."]}}